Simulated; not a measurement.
{"material": "HfO2 with La on 12.5% of the cation sites and Nb on 12.5% of the cation sites, stress-free", "series": ["Fluorite oxides with 4 La on cation sites and 4 Nb on cation sites, in a cell of 32 formula units, stress-free: the host changes", "HfO2 with 4 X on cation sites and 4 Nb on cation sites, in a cell of 32 formula units, stress-free: the element X changes", "HfO2 with n La on cation sites and n Nb on cation sites, in a cell of 32 formula units, stress-free: the number n changes"], "method": "Plane-wave PAW DFT in our DFT code, with static nuclei, in a neutral periodic cell of 32 formula units, Hf24La4Nb4O64. Structures were searched with the learned potential PET-MAD, which also proposed the steps, and relaxed on r²SCAN+rVV10's forces at the k-point (¼, ¼, ¼). Values in r²SCAN, PBEsol and LDA are each relaxed again in that functional, on its own lattice, and HSE06's are single points on the r²SCAN+rVV10 structures. Energies, gaps and charges are taken on four k-points that include Γ, after a search for lower electronic states, which also tries spin in the main method, and in the others if the gap is narrow. A gap is between the last filled and the first empty level there, a defect's included. The smooth cutoff is centred at 570 eV, or 510 eV in HSE06. The cell's edges are free and its angles held. The polar phase's long axis is a, its polar and spacer layers alternate along b, and its polar axis is c. Space groups are those of the pure oxides. The starting state was tested for a plateau by relaxing its atoms further, towards 0.001 eV/Å, and then its cell if they moved, and any fall of over 0.5 meV per formula unit was kept. The reversed states and any minimum on a route weren't tested so. The cations are in one fixed quasi-random arrangement. Coordinations are Hoppe's effective ones, with their weighted bond lengths. The dopants' and vacancies' sites aren't searched again in the reversed state, so it can differ in energy. Uniform reversal is a climbing elastic band on which the rows of anions along c are held in step, as is the ions' net shift along a and b. The atoms are otherwise free. A barrier is its top over the starting state. That top wasn't tested for a second unstable direction, so a lower way may lie beside it. The polarisation is half the charge that a reversal moves along c, by Berry phases. Those phases, and the images' and the reversed state's energies, are at (¼, ¼, ¼). The steepest slope is the field along c at which the band's own path would run downhill throughout. Nothing is relaxed in a field, so it only estimates the intrinsic coercive field. Real films switch by nuclei and moving walls, at lower fields. The free path holds no atoms, and its barrier depends on the cell's size. It was searched with PET-MAD, on which its way between the saddles rests. The other methods have only the saddle that is highest in the main one.", "known_errors": ["The checks against measurements give mean differences, for r²SCAN+rVV10 unless another method is named. Our marks were set beforehand. A value's is in brackets, and changes between compositions or stresses have to be within 50% of their size, with 80% going the right way.", "The polarisation by the tetragonal route, against spontaneous ones inferred from Y-doped HfO2 films: 12% off on 3 values (mark 20%). This met our marks.", "That polarisation, against √3 times the remanent one of (111) HfO2 films with Ce, Y or Zr: 2.1 times as large on 5 values (mark 20%); the changes are 46% off; 2 of 2 go the right way. This missed our marks. A remanent value counts only the part of a film that is polar and switches.", "The steepest slope of a uniform reversal's energy against its polarisation, on the route where it's least, against the coercive fields along c of (111) HfO2 films with Ce, Y or Zr: 7.7 times as large on 5 values (mark 50%). This missed our marks. Films switch by nuclei and moving walls.", "Barriers have no measured values. Other dopants weren't checked, nor the effects of vacancies or strain.", "VASP's r²SCAN+rVV10 differs by 4% on 22 barriers (of 74 meV per formula unit on average).", "In undoped crystals, on 24 barriers (of 106 meV per formula unit on average), the differences from the RPA are 5% for r²SCAN+rVV10, 7% for r²SCAN, 5% for PBEsol, 9% for LDA and 12% for HSE06.", "The free path is searched twice, the second time harder, and the lower sound one is kept. ", "Our DFT code warns that the Berry phases' mesh is coarse, but 2×2×4 k-points changed 15 polarisations by 0.3% at most.", "Another quasi-random arrangement of the dopants changed 48 uniform barriers by 11% on average, and 37 meV per formula unit at most."], "doubts": ["Some of these results are doubtful; see the notes after them."], "starting_state": {"r²SCAN+rVV10": {"a_b_c_A": [5.289, 5.092, 5.116], "volume_per_cation_site_A3": 34.45, "by_element": {"La": {"coordination": 6.8, "bond_A": 2.371, "bader_charge_e": 2.14}, "Hf": {"coordination": 6.6, "bond_A": 2.136, "bader_charge_e": 2.73}, "Nb": {"coordination": 6.0, "bond_A": 2.02, "bader_charge_e": 2.86}, "O": {"coordination": 3.1, "bond_A": 2.128, "bader_charge_e": -1.33}}, "mean_anion_shifts_from_fluorite_A": {"tetragonal_along_a": 0.359, "polar_along_c": 0.276, "antipolar_along_c": 0.271}}, "gap_eV": {"r²SCAN+rVV10": 3.41, "HSE06": 4.51}}, "uniform_reversal": {"by the tetragonal structure": {"motion": "The threefold oxygens go back through their fluorite sites, and the same layers end polar.", "barrier_meV_per_formula_unit": {"r²SCAN+rVV10": 27.7, "PBEsol": 26.2, "LDA": 28.4, "HSE06": 20.0}, "polarisation_uC_per_cm2": {"r²SCAN+rVV10": 50.4, "PBEsol": 50.1, "LDA": 53.5}, "steepest_slope_as_a_field_there_and_back_MV_per_cm": {"r²SCAN+rVV10": [5.6, 9.6], "PBEsol": [9.0, 9.1], "LDA": [7.5, 9.6]}, "reversed_state's_energy_meV_per_formula_unit": {"r²SCAN+rVV10": -10.2, "PBEsol": -8.7, "LDA": -8.1}, "r²SCAN+rVV10": {"band": "It began as a straight one by the undistorted tetragonal structure, since a band by way of the relaxed tetragonal minimum was higher.", "anions'_mean_travel_against_the_cations_A": 0.551, "effective_charge_of_an_anion_over_that_travel_e": -1.97, "images": {"charge_switched_uC_per_cm2": [0.0, 5.4, 10.6, 16.2, 22.7, 28.9, 31.4, 41.7, 49.9, 51.7, 57.6, 63.5, 71.0, 77.6, 83.7, 89.5, 95.1, 100.8], "energy_meV_per_formula_unit": [0.0, 2.8, 8.7, 15.0, 20.4, 23.1, 23.1, 20.2, 17.3, 15.7, 20.8, 25.3, 27.7, 24.5, 15.4, 3.6, -6.2, -10.2], "largest_force_left_eV_per_A": 0.07}}, "top": {"r²SCAN+rVV10": {"a_b_c_A": [5.299, 5.118, 5.115], "volume_per_cation_site_A3": 34.68, "by_element": {"La": {"coordination": 7.3, "bond_A": 2.398, "bader_charge_e": 2.15}, "Hf": {"coordination": 6.3, "bond_A": 2.128, "bader_charge_e": 2.73}, "Nb": {"coordination": 5.0, "bond_A": 1.968, "bader_charge_e": 2.85}, "O": {"coordination": 2.9, "bond_A": 2.117, "bader_charge_e": -1.34}}, "mean_anion_shifts_from_fluorite_A": {"tetragonal_along_a": 0.308, "polar_along_c": -0.101, "antipolar_along_c": -0.084}}, "gap_eV": {"r²SCAN+rVV10": 3.51, "HSE06": 4.63}}}, "with the layers changing roles": {"motion": "The spacer layers turn polar as the polar ones turn into spacers. Halfway is the Pbcn structure, or the tetragonal one where the antipolar shift vanishes.", "barrier_meV_per_formula_unit": {"r²SCAN+rVV10": 25.4, "PBEsol": 24.8, "HSE06": 12.0}, "HSE06_along_the_band": {"about": "The r²SCAN+rVV10 top is image 9, where the start is 0. HSE06 was run on each inner image whose r²SCAN+rVV10 energy over the start is positive and exceeds 80% of HSE06's at that top, and its highest counts as its top. Its own path wasn't relaxed.", "energy_by_image_meV_per_formula_unit": {"3": 4.3, "4": 8.4, "5": 10.1, "6": 9.7, "7": 8.6, "8": 11.0, "9": 12.0, "10": 7.8, "11": -0.4}}, "polarisation_uC_per_cm2": {"r²SCAN+rVV10": 49.5, "PBEsol": 49.3, "LDA": 53.0}, "steepest_slope_as_a_field_there_and_back_MV_per_cm": {"r²SCAN+rVV10": [5.2, 8.5], "PBEsol": [4.8, 8.4]}, "reversed_state's_energy_meV_per_formula_unit": {"r²SCAN+rVV10": -13.8, "PBEsol": -12.4, "LDA": -10.9}, "no_field": "In LDA the band takes another way, or is too irregular for one.", "antipolar_shift_near_halfway_A": {"r²SCAN+rVV10": 0.07, "PBEsol": 0.06, "LDA": 0.03}, "r²SCAN+rVV10": {"anions'_mean_travel_against_the_cations_A": 0.543, "effective_charge_of_an_anion_over_that_travel_e": -1.96, "images": {"charge_switched_uC_per_cm2": [0.0, 5.7, 11.5, 17.8, 24.6, 32.0, 39.7, 49.3, 57.7, 64.3, 72.8, 80.4, 87.5, 93.6, 98.9], "energy_meV_per_formula_unit": [0.0, 3.0, 9.3, 15.9, 21.0, 22.5, 20.6, 18.0, 22.0, 25.3, 21.9, 13.1, 1.1, -9.4, -13.8], "largest_force_left_eV_per_A": 0.04}}, "top": {"r²SCAN+rVV10": {"a_b_c_A": [5.337, 5.121, 5.118], "volume_per_cation_site_A3": 34.98, "by_element": {"La": {"coordination": 7.3, "bond_A": 2.402, "bader_charge_e": 2.16}, "Hf": {"coordination": 6.1, "bond_A": 2.118, "bader_charge_e": 2.73}, "Nb": {"coordination": 5.1, "bond_A": 1.964, "bader_charge_e": 2.85}, "O": {"coordination": 2.9, "bond_A": 2.108, "bader_charge_e": -1.34}}, "mean_anion_shifts_from_fluorite_A": {"tetragonal_along_a": 0.331, "polar_along_c": -0.072, "antipolar_along_c": 0.127}}, "gap_eV": {"r²SCAN+rVV10": 3.56, "HSE06": 4.68}}}, "across the cation planes": {"motion": "The threefold oxygens go on through a plane of cations, by the Pbcm structure. That moves charge the opposite way to the other two routes.", "barrier_meV_per_formula_unit": {"r²SCAN+rVV10": 120.3, "PBEsol": 121.6, "LDA": 121.9, "HSE06": 142.6}, "polarisation_uC_per_cm2": {"r²SCAN+rVV10": 68.9, "PBEsol": 69.8, "LDA": 68.4}, "steepest_slope_as_a_field_there_and_back_MV_per_cm": {"r²SCAN+rVV10": [14.1, 13.9], "PBEsol": [14.6, 14.7], "LDA": [15.6, 15.5]}, "reversed_state's_energy_meV_per_formula_unit": {"r²SCAN+rVV10": 4.3, "PBEsol": 3.7, "LDA": 4.9}, "r²SCAN+rVV10": {"anions'_mean_travel_against_the_cations_A": 0.733, "effective_charge_of_an_anion_over_that_travel_e": -2.02, "images": {"charge_switched_uC_per_cm2": [0.0, 8.0, 18.5, 31.7, 47.9, 66.5, 85.9, 102.9, 117.6, 129.5, 137.9], "energy_meV_per_formula_unit": [0.0, 6.8, 31.7, 71.2, 108.1, 120.0, 110.5, 80.8, 39.4, 10.9, 4.3], "largest_force_left_eV_per_A": 0.08}}, "top": {"r²SCAN+rVV10": {"a_b_c_A": [5.29, 5.009, 5.123], "volume_per_cation_site_A3": 33.93, "by_element": {"La": {"coordination": 7.1, "bond_A": 2.402, "bader_charge_e": 2.14}, "Hf": {"coordination": 6.3, "bond_A": 2.124, "bader_charge_e": 2.71}, "Nb": {"coordination": 5.7, "bond_A": 2.004, "bader_charge_e": 2.84}, "O": {"coordination": 3.0, "bond_A": 2.108, "bader_charge_e": -1.33}}, "mean_anion_shifts_from_fluorite_A": {"tetragonal_along_a": 0.359, "polar_along_c": 0.63, "antipolar_along_c": 0.633}}, "gap_eV": {"r²SCAN+rVV10": 3.34, "HSE06": 4.42}}}}, "easiest_uniform_route": {"r²SCAN+rVV10": "with the layers changing roles", "PBEsol": "with the layers changing roles or by the tetragonal structure (within 2 meV)", "HSE06": "with the layers changing roles"}, "lowest_free_path_found": {"search": "PET-MAD relaxed 14 paths, towards 3 reversed states. The one that was kept, by its r²SCAN+rVV10 top, began as the route with the layers changing roles, taken as a moving front. It has 2 high summits in PET-MAD, of which r²SCAN+rVV10 refined 1.", "barrier_meV_per_formula_unit": {"r²SCAN+rVV10": 4.0, "PBEsol": 5.1}, "r²SCAN+rVV10": {"barrier_eV_per_cell": 0.13, "barrier_over_the_lowest_uniform_one": 0.16, "rows_of_oxygen_at_the_top": {"under a fifth of the way": 3, "on their way": 9, "over four fifths of the way": 4}}, "top": {"r²SCAN+rVV10": {"a_b_c_A": [5.368, 5.097, 5.149], "volume_per_cation_site_A3": 35.22, "by_element": {"La": {"coordination": 7.4, "bond_A": 2.416, "bader_charge_e": 2.16}, "Hf": {"coordination": 6.1, "bond_A": 2.116, "bader_charge_e": 2.73}, "Nb": {"coordination": 5.3, "bond_A": 1.971, "bader_charge_e": 2.85}, "O": {"coordination": 2.9, "bond_A": 2.105, "bader_charge_e": -1.34}}, "mean_anion_shifts_from_fluorite_A": {"tetragonal_along_a": 0.356, "polar_along_c": -0.039, "antipolar_along_c": 0.153}}, "gap_eV": {"r²SCAN+rVV10": 3.51, "HSE06": 4.62}}}, "changes": {"from": "HfO2, stress-free", "the barrier to uniform reversal by the tetragonal structure, in meV per formula unit": {"r²SCAN+rVV10": -57.9, "PBEsol": -53.6, "LDA": -50.5, "HSE06": -60.2, "methods_agree_on_the_sign": "yes among these, but the polar phase isn't kept in r²SCAN"}, "the barrier to uniform reversal with the layers changing roles, in meV per formula unit": "Not compared, as the two cases' bands pass by different structures halfway.", "the barrier to uniform reversal across the cation planes, in meV per formula unit": {"r²SCAN+rVV10": -47.4, "PBEsol": -48.9, "LDA": -44.3, "HSE06": -57.5, "methods_agree_on_the_sign": "yes among these, but the polar phase isn't kept in r²SCAN"}, "the barrier on the lowest free path found, in meV per formula unit": {"r²SCAN+rVV10": -56.9, "PBEsol": -54.9, "methods_agree_on_the_sign": "yes among these, but the polar phase isn't kept in r²SCAN, and there is no value in LDA", "note": "The two paths lead to different reversed states, by different routes, which the methods can rank differently."}, "the polarisation that reverses by the tetragonal structure, in μC/cm²": {"r²SCAN+rVV10": -3.5, "PBEsol": -4.3, "LDA": -3.4, "methods_agree_on_the_sign": "yes among these, but the polar phase isn't kept in r²SCAN"}, "the polarisation that reverses across the cation planes, in μC/cm²": {"r²SCAN+rVV10": 0.7, "PBEsol": 2.1, "LDA": 1.0, "methods_agree_on_the_sign": "yes among these, but the polar phase isn't kept in r²SCAN"}}, "r²SCAN+rVV10_structure_at_the_top_with_the_layers_changing_roles": {"cell_A": [[10.675, 0.0, 0.0], [0.0, 10.243, 0.0], [0.0, 0.0, 10.237]], "fractional_positions": {"La": "0.9952 0.0060 0.0268; 0.4839 0.2485 0.2697; 0.5032 0.4989 0.5266; 0.7508 0.7585 0.0201", "Hf": "0.0105 0.9867 0.5237; 0.9916 0.2439 0.2817; 0.9964 0.2532 0.7789; 0.0050 0.4976 0.0279; 0.0134 0.4875 0.5246; 0.0075 0.7461 0.2684; 0.0006 0.7457 0.7715; 0.2363 0.0019 0.2670; 0.2377 0.9907 0.7753; 0.2576 0.2395 0.0077; 0.2605 0.2475 0.5323; 0.2401 0.5002 0.7820; 0.2583 0.7489 0.0350; 0.2668 0.7586 0.5260; 0.5120 0.0159 0.0120; 0.5140 0.9915 0.5253; 0.4906 0.2545 0.7685; 0.5051 0.5092 0.0108; 0.4899 0.7542 0.2649; 0.7313 0.0038 0.2720; 0.7581 0.9992 0.7665; 0.7461 0.2638 0.0217; 0.7665 0.2445 0.5270; 0.7727 0.7499 0.5153", "Nb": "0.2311 0.4810 0.2832; 0.4907 0.7707 0.7772; 0.7298 0.5016 0.2732; 0.7580 0.4942 0.7641", "O": "0.1514 0.1390 0.1429; 0.0773 0.0928 0.3700; 0.1674 0.0987 0.6216; 0.1185 0.1316 0.8744; 0.0782 0.3871 0.1692; 0.1427 0.3515 0.3974; 0.1072 0.3590 0.6477; 0.1494 0.3752 0.9060; 0.1707 0.6086 0.1394; 0.0854 0.5926 0.3737; 0.1770 0.6035 0.6238; 0.0927 0.6126 0.8816; 0.1162 0.8622 0.1590; 0.1634 0.8688 0.4066; 0.1107 0.8606 0.6532; 0.1541 0.8627 0.9000; 0.3852 0.1193 0.1178; 0.3281 0.1157 0.3943; 0.4273 0.1497 0.6161; 0.3583 0.1219 0.8712; 0.3196 0.3857 0.1470; 0.3625 0.3831 0.4006; 0.3501 0.3756 0.6663; 0.4048 0.3698 0.9087; 0.4166 0.6424 0.1212; 0.3264 0.6293 0.3717; 0.4146 0.6638 0.6484; 0.3423 0.6256 0.8890; 0.3490 0.8738 0.1578; 0.4159 0.8591 0.4122; 0.3594 0.8988 0.6488; 0.3984 0.8744 0.9004; 0.6515 0.1154 0.1249; 0.5938 0.1004 0.3852; 0.6710 0.0951 0.6223; 0.6033 0.1579 0.8934; 0.5956 0.3708 0.1253; 0.6643 0.3706 0.3947; 0.6268 0.3486 0.6618; 0.6636 0.4160 0.9006; 0.6513 0.6015 0.1347; 0.5957 0.6214 0.3662; 0.6899 0.6023 0.6327; 0.5837 0.6458 0.8732; 0.5921 0.8828 0.1544; 0.6670 0.8687 0.4055; 0.6031 0.8509 0.6522; 0.6351 0.9083 0.8884; 0.8851 0.1727 0.1354; 0.8404 0.1181 0.3886; 0.9201 0.1388 0.6302; 0.8467 0.1364 0.8753; 0.8321 0.4128 0.1496; 0.9057 0.3580 0.4177; 0.8642 0.3830 0.6586; 0.9042 0.3690 0.9102; 0.9264 0.6468 0.1240; 0.8362 0.6096 0.3764; 0.9303 0.6378 0.6209; 0.8513 0.6133 0.8642; 0.8588 0.8906 0.1756; 0.9235 0.8419 0.4150; 0.8554 0.8867 0.6343; 0.8928 0.8723 0.8714"}}, "notes_on_the_results": {"doubts": ["In r²SCAN, the polar phase relaxed to a structure nearer to the Pbcn phase. It ended 0.21 Å rms from the pure Pbcn phase, with 1 atom over 0.7 Å from its sites, and 14% of the way to the polar phase.", "In LDA the band with the layers changing roles settled on another way than in r²SCAN+rVV10, so its top (31.5 meV per formula unit) isn't counted as this route's barrier.", "In LDA no saddle was found near the free path's top, so it has no value there.", "The structure found as the free path's top lies no higher than an end of its path in HSE06 (-14.7 meV per formula unit), so it's no top there, and isn't given as a barrier."]}, "run_times": ["tighter r²SCAN+rVV10 relaxations of the phases in our DFT code, 13 runs (96 atoms): 75 to 422 s each on 8 vCPUs (AMD EPYC, Intel Xeon).", "one route's r²SCAN+rVV10 relaxations and elastic bands in our DFT code, with starts and steps from PET-MAD, 4 runs (96 atoms): 918 to 2,892 s each on 8 vCPUs (AMD EPYC).", "a search for paths with PET-MAD, and its r²SCAN+rVV10 saddles in our DFT code, 2 runs (96 atoms): 2,094 to 3,509 s each on 16 vCPUs (AMD EPYC).", "r²SCAN+rVV10 single points in our DFT code, with a search for lower electronic states and Bader charges (96 atoms): 1,321 s on 16 vCPUs (AMD EPYC).", "the phases, bands and saddle relaxed again in r²SCAN, in our DFT code, with steps from PET-MAD (96 atoms): 973 s on 8 vCPUs (AMD EPYC).", "tighter r²SCAN relaxations of the phases in our DFT code (96 atoms): 182 s on 8 vCPUs (AMD EPYC).", "r²SCAN single points in our DFT code, with a search for lower electronic states (96 atoms): 175 s on 16 vCPUs (AMD EPYC).", "the phases, bands and saddle relaxed again in PBEsol, in our DFT code, with steps from PET-MAD (96 atoms): 2,685 s on 8 vCPUs (AMD EPYC).", "tighter PBEsol relaxations of the phases in our DFT code (96 atoms): 271 s on 8 vCPUs (AMD EPYC).", "PBEsol single points in our DFT code, with a search for lower electronic states (96 atoms): 175 s on 16 vCPUs (AMD EPYC).", "the phases, bands and saddle relaxed again in LDA, in our DFT code, with steps from PET-MAD (96 atoms): 2,818 s on 8 vCPUs (AMD EPYC).", "tighter LDA relaxations of the phases in our DFT code (96 atoms): 432 s on 8 vCPUs (AMD EPYC).", "LDA single points in our DFT code, with a search for lower electronic states (96 atoms): 146 s on 16 vCPUs (AMD EPYC).", "HSE06 single points in our DFT code, with a search for lower electronic states (96 atoms): 75 s on one H200.", "r²SCAN+rVV10 single points in our DFT code, with a search for lower electronic states and Berry phases (96 atoms): 1,651 s on 16 vCPUs (AMD EPYC).", "PBEsol single points in our DFT code, with a search for lower electronic states and Berry phases (96 atoms): 521 s on 16 vCPUs (Intel Xeon).", "LDA single points in our DFT code, with a search for lower electronic states and Berry phases (96 atoms): 571 s on 16 vCPUs (AMD EPYC).", "r²SCAN+rVV10 single points in our DFT code, with a search for lower electronic states (96 atoms): 131 s on 16 vCPUs (AMD EPYC).", "HSE06 single points in our DFT code, with a search for lower electronic states (96 atoms): 86 s on one H100."]}